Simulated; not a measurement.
{"capacitor": "A film of wurtzite Al₀.₆₇Sc₀.₃₃N (0001), 8 cation planes thick, at the polar bulk's lattice, between Ru(0001) electrodes, with 1/3 N removed for each outermost cation at the top face", "model": "It's a periodic stack at 0 K, which starts as one domain with abrupt, coherent interfaces, though the search may move their outermost anions. One slab of the electrode joins the film's top to the next image's bottom, which shorts the capacitor. The cell's area is 82.9 Å², each plane has 9 of the film's cations, and the electrodes are strained onto it. The alloy is one ordered arrangement, with the same composition in every layer, and its rarer cations in zigzag chains of neighbours across the film, so its gap can differ from a random alloy's. Unless a change is named, the film starts stoichiometric, in whole bilayers. Polarisation is counted from the flat, layered form's, so it points to the metal-polar face.", "method": "Plane-wave PAW DFT in VASP 6.6.1 at 520 eV, with 2 irreducible k-points, Gaussian smearing of 0.15 eV and no spin. For each face the learned potential PET-MAD proposed structures, from a basin-hopping search of the registry and the outermost atoms' places, at one orientation of the electrode. Where it found several low ones, they were ranked by three DFT steps each, in a film of 6 cation planes whose middle was held as in the bulk. The whole stack's atoms and its third cell vector were then relaxed in r²SCAN+rVV10, with PET-MAD proposing the steps. Every other method is a single point on that structure. A barrier is the distance from the Fermi level to the film's band edge, extrapolated to its outermost cations along the straight line of the electrostatic potential at its middle's atoms, whose slope is the field. In a polar (001) fluorite that line is fitted with a tail from each face, which falls to 31% a plane, so its field is the one that the middle would have without the faces' distortions. r²SCAN+rVV10's edges are those of a crystal that repeats the film's middle, on a Γ-centred mesh and without spin–orbit coupling. Each other method's edges are those, moved by its difference from r²SCAN+rVV10 in the bulk. r²SCAN+rVV10, PBEsol, LDA and RPBE, whose gaps are too small, are each self-consistent in the whole stack, as is TASK, whose gap is wider. The values with HSE06's edges keep r²SCAN+rVV10's potential and Fermi level in the stack. The polarisation is the Berry phase of the crystal that repeats the middle, and the displacement field adds the electrons' response to the film's field, by PBEsol's optical permittivity. A layer's offset is null where it lacks a fifth or more of the bulk's anions. A contact is a pair within 1.2 times the sum of its covalent radii, and isn't a bond where anions lie between two metals.", "known_errors": "These ideal interfaces miss our marks against measured ones, which are rough, oxidised and full of defects. Our 52 barriers with HSE06's edges are a mean of 0.6 eV (28%) off, counting three that we couldn't calculate as wholly wrong, and their changes between electrodes 0.47 eV (94%), with 71% of signs right. In GaN the Fermi level always came out too near the valence band, by up to 1.2 eV. In our own tests, HSE06 in the whole stack differed from its edges alone by a mean of 0.15 eV, and by up to 0.7 (25%). An electrode twice as thick moved two stacks' barriers by up to 0.07 eV (3%), and Quantum ESPRESSO matched VASP's PBEsol barriers to a mean of 0.01 eV (under 1%). The barriers' changes on switching also miss our mark. Eight are a mean of 0.7 eV (130%) from measured ones, which is worse than guessing no change. SrRuO₃'s screening length on BaTiO₃ is 2.1 and 3.4 times two measured ones. An electrode twice as thick moved two stacks' changes by 0.05 eV (14 and 10%). The four built-in voltages that we checked against measurements were a mean of 1.3 V (about 190%) off, and two had the wrong sign. These energies have no measured values to be checked against. Faces of nearly the same energy can have very different barriers, and the search can miss a lower one. Between HfO₂, Hf₀.₅Zr₀.₅O₂ and ZrO₂ on one electrode, beyond the usual shift between those films, 30% of the barriers differed by over 0.25 eV (14% of their mean), and the worst by 2.5 eV, which can reverse the change on switching. So such a difference may come from the face that was found, and not from the film or electrode.", "numerical_checks": {"polarised_upwards": "The relaxation took 5 DFT points, and left a largest force of 0.019 eV/Å. A single point with spin ended with no moment over 0.05 µB. A finer k-mesh moves PBEsol's barriers by up to 0.007 eV (0.2% of its gap), and the voltage across the film from -0.477 to -0.486 V (by 2%).", "polarised_downwards": "The relaxation took 6 DFT points, and left a largest force of 0.020 eV/Å. A single point with spin ended with no moment over 0.05 µB. A finer k-mesh moves PBEsol's barriers by up to 0.021 eV (0.7% of its gap), and the voltage across the film from -0.417 to -0.397 V (by 5%)."}, "the_film's_bulk": {"lattice": "stress-free", "atoms_in_its_cell": 12, "that_cell's_r²SCAN+rVV10_edges_A": [5.636, 5.657, 4.96], "angles_deg": [90.0, 90.0, 119.9], "gaps_eV": {"r²SCAN+rVV10": 3.28, "PBEsol": 2.8, "LDA": 2.75, "RPBE": 2.94, "TASK": 3.93, "HSE06": 4.2}, "the_polar_phase's_r²SCAN+rVV10_polarisation_across_the_film_uC_per_cm2": 106.3, "its_PBEsol_optical_permittivity": 5.7}, "the_electrodes": {"crystal": "hcp Ru", "face": "Ru(0001)", "r²SCAN+rVV10_bulk_a_b_c_A": [2.699, 2.699, 4.255], "principal_strains_to_fit_the_film_percent": [0.8, 0.3], "atomic_planes": 6, "atoms_in_its_first_plane": {"Ru": 13}}, "on_switching": {"about": "Each polarity has its own lowest interfaces, so these include any change in their bonding or registry, which a real electrode may not follow. The effective screening length is ε₀ times the barrier's change over the displacement field's, and is negative where that bonding outweighs the imperfect screening.", "the_bottom_electrode": {"electron_barrier_with_the_polarisation_pointing_away_less_towards_it_eV": {"r²SCAN+rVV10": -0.37, "PBEsol": -0.38, "LDA": -0.37, "RPBE": -0.37, "TASK": -0.38, "the_methods_agree_in_sign": "yes", "PBEsol_on_a_finer_k-mesh": -0.35}, "r²SCAN+rVV10_effective_screening_length_A": -0.016}, "the_top_electrode": {"electron_barrier_with_the_polarisation_pointing_away_less_towards_it_eV": {"r²SCAN+rVV10": 0.48, "PBEsol": 0.44, "LDA": 0.46, "RPBE": 0.45, "TASK": 0.53, "the_methods_agree_in_sign": "yes", "PBEsol_on_a_finer_k-mesh": 0.44}, "r²SCAN+rVV10_effective_screening_length_A": 0.02}, "built-in_voltage_as_the_top's_electron_barrier_less_the_bottom's_interpolated_to_no_displacement_field_V": {"r²SCAN+rVV10": -0.48, "PBEsol": -0.45, "LDA": -0.45, "RPBE": -0.44, "TASK": -0.56, "the_methods_agree_in_sign": "yes"}, "mean_of_the_two_electron_barriers_upwards_less_downwards_eV": {"r²SCAN+rVV10": -0.43, "PBEsol": -0.41, "LDA": -0.41, "RPBE": -0.41, "TASK": -0.45, "the_methods_agree_in_sign": "yes"}, "energy_polarised_upwards_less_downwards_J_per_m2": {"r²SCAN+rVV10": 0.51, "PBEsol": 0.45, "LDA": 0.44, "RPBE": 0.49, "the_methods_agree_in_sign": "yes", "PBEsol_on_a_finer_k-mesh": 0.47}, "r²SCAN+rVV10_voltage_on_the_top_electrode_that_would_make_both_equally_stable_to_first_order_V": -0.24}, "what_the_change_does": {"about": "These are against the same capacitor with no change. The changed face was searched afresh, so they include any change in its reconstruction or registry, which can outweigh a small change's own effect. The N goes to N₂ at 0 K, with no zero-point energy or correction of the molecule's binding.", "without_the_change": "It stays polar, with 102% of the bulk's polarisation across its middle.", "polarised_upwards": {"outcome": "It stays polar, with 98% of the bulk's polarisation across its middle.", "shift_of_the_top's_electron_barrier_eV": {"r²SCAN+rVV10": -0.9, "PBEsol": -0.85, "LDA": -0.85, "RPBE": -0.85, "TASK": -1.0, "the_methods_agree_in_sign": "yes"}, "energy_of_the_change_eV_for_each_atom_removed": {"r²SCAN+rVV10": 2.97, "PBEsol": 2.55, "LDA": 2.91, "RPBE": 2.16, "the_methods_agree_in_sign": "yes", "PBEsol_on_a_finer_k-mesh": 2.57}}, "polarised_downwards": {"outcome": "It stays polar, with 103% of the bulk's polarisation across its middle.", "shift_of_the_top's_electron_barrier_eV": {"r²SCAN+rVV10": -0.12, "PBEsol": -0.11, "LDA": -0.11, "RPBE": -0.1, "TASK": -0.18, "the_methods_agree_in_sign": "yes"}, "energy_of_the_change_eV_for_each_atom_removed": {"r²SCAN+rVV10": 2.09, "PBEsol": 1.77, "LDA": 2.16, "RPBE": 1.31, "the_methods_agree_in_sign": "yes", "PBEsol_on_a_finer_k-mesh": 1.76}}}, "polarised_upwards": {"outcome": "It stays polar, with 98% of the bulk's polarisation across its middle.", "between_the_outermost_cation_planes_A": 17.53, "barriers_at_the_bottom_and_top_eV": {"HSE06's edges on r²SCAN+rVV10's line-up": {"for_electrons": [1.71, 1.18], "for_holes": [2.4, 2.93]}, "r²SCAN+rVV10": {"for_electrons": [1.37, 0.84], "for_holes": [1.83, 2.36]}, "PBEsol": {"for_electrons": [1.09, 0.61], "for_holes": [1.63, 2.1]}, "LDA": {"for_electrons": [1.05, 0.55], "for_holes": [1.62, 2.11]}, "RPBE": {"for_electrons": [1.19, 0.71], "for_holes": [1.67, 2.15]}, "TASK": {"for_electrons": [1.77, 1.14], "for_holes": [2.08, 2.7]}, "PBEsol_on_a_finer_k-mesh": {"for_electrons": [1.09, 0.61], "for_holes": [1.62, 2.11]}}, "upward_field_in_the_film_MV_per_cm": {"r²SCAN+rVV10": -3.0, "PBEsol": -2.7, "LDA": -2.8, "RPBE": -2.7, "TASK": -3.6}, "r²SCAN+rVV10_in_the_middle": {"upward_polarisation_of_its_structure_at_no_field_uC_per_cm2": 103.7, "upward_displacement_field_uC_per_cm2": 102.2, "strain_across_the_film_percent": -0.1}, "r²SCAN+rVV10_cation_planes_from_the_bottom": {"height_A": [0.0, 2.47, 4.94, 7.42, 9.9, 12.38, 14.84, 17.53], "cations'_offset_above_their_layer's_anions_A": [0.48, 0.48, 0.49, 0.49, 0.49, 0.49, 0.48, null], "that_offset_in_the_bulk_A": [0.5, 0.5, 0.5, 0.5, 0.5, 0.5, 0.5, 0.5], "states_at_the_Fermi_level_per_eV_and_cation": [0.029, 0.0031, 0.00044, 0.00011, 0.00047, 0.0021, 0.019, 0.084], "cations'_mean_Bader_charge_e": [2.2, 2.23, 2.23, 2.23, 2.23, 2.23, 2.15, 1.73]}, "r²SCAN+rVV10_interfaces": {"bottom": {"outermost_cations_to_the_electrode's_first_plane_A": 2.56, "that_plane's_buckling_A": 0.22, "outermost_non-metals'_heights_beyond_those_cations_A": {"N": [0.21, 0.21, 0.22, 0.42, 0.47, 0.54, 0.7, 0.75, 0.81]}, "contacts_from_the_film_to_the_electrode": [{"pair": "N–Ru", "per_nm2": 16.9, "shortest_and_mean_A": [2.07, 2.31]}, {"pair": "Sc–Ru", "per_nm2": 13.3, "shortest_and_mean_A": [2.68, 3.12]}, {"pair": "Al–Ru", "per_nm2": 13.3, "shortest_and_mean_A": [2.69, 2.91]}], "Bader_charge_of_the_electrode's_nearer_half_e_per_nm2": 1.88, "outermost_non-metals'_mean_Bader_charges_e": {"N": -1.93}, "search": "PET-MAD relaxed 192 structures, and DFT tried 2. In J/m² over the chosen one they had 0.00, 0.30 in r²SCAN+rVV10, roughly, and 0.00, 0.29 on PET-MAD."}, "top": {"outermost_cations_to_the_electrode's_first_plane_A": 2.33, "that_plane's_buckling_A": 0.19, "outermost_non-metals'_heights_beyond_those_cations_A": {"N": [-0.78, -0.77, -0.76, -0.74, -0.71, -0.56]}, "contacts_from_the_film_to_the_electrode": [{"pair": "Al–Ru", "per_nm2": 21.7, "shortest_and_mean_A": [2.43, 2.79]}, {"pair": "Sc–Ru", "per_nm2": 15.7, "shortest_and_mean_A": [2.56, 3.18]}], "Bader_charge_of_the_electrode's_nearer_half_e_per_nm2": -6.63, "outermost_non-metals'_mean_Bader_charges_e": {"N": -2.23}, "search": "PET-MAD relaxed 192 structures, and DFT tried 4. In J/m² over the chosen one they had 0.05, 0.00, 0.10, 0.14 in r²SCAN+rVV10, roughly, and -0.01, 0.00, 0.10, 0.13 on PET-MAD."}}, "r²SCAN+rVV10_structure": {"formula": "Al48N69Sc24Ru78", "cell_A": [[0.0, 9.81, 0.0], [-8.455, 4.905, 0.0], [-3.059, -1.507, 32.918]], "only_these_atoms_are_printed": "those from 0.7 Å inside the outermost cations' planes to 3.7 Å outside", "atoms_x_y_z_A": "Ru -5.30 6.38 -2.67; Ru -3.45 8.24 -2.64; Ru -2.83 5.73 -2.63; Ru -6.07 8.90 -2.60; Ru -1.44 10.22 -2.59; Ru -2.10 2.91 -2.57; Ru -4.60 3.66 -2.54; Ru -4.03 10.81 -2.53; Ru -7.97 7.15 -2.52; Ru -0.84 7.57 -2.52; Ru -6.67 11.64 -2.49; Ru -7.17 4.53 -2.48; Ru -0.29 4.88 -2.46; N -3.87 6.68 -0.81; N -1.09 1.78 -0.75; N -6.66 7.97 -0.70; N -3.90 3.19 -0.54; N -1.07 7.92 -0.47; N -6.66 11.59 -0.42; N -6.57 4.87 -0.22; N -0.70 4.85 -0.21; N -3.64 9.83 -0.21; Sc -2.81 4.89 -0.08; Sc -0.17 9.75 -0.04; Sc -5.72 9.81 -0.04; Al -5.66 6.52 -0.01; Al -2.86 1.71 0.00; Al -8.42 8.09 0.00; Al -2.85 8.12 0.02; Al -5.68 13.06 0.07; Al -8.43 11.45 0.09; N -2.95 4.89 16.97; Sc -0.84 5.00 17.37; Sc -6.50 4.90 17.40; Al -3.70 3.19 17.47; Al -3.86 6.52 17.48; Sc -3.57 9.76 17.49; Al -7.02 7.72 17.60; Al -0.93 1.21 17.61; Al -1.13 8.02 17.62; Al -6.81 11.93 17.73; Ru -2.82 4.86 19.77; Ru -1.49 9.42 19.78; Ru -7.97 6.37 19.79; Ru -0.15 4.08 19.84; Ru -7.36 13.51 19.84; Ru -2.16 2.22 19.85; Ru -5.38 5.61 19.87; Ru -4.75 2.96 19.87; Ru -0.84 6.74 19.88; Ru -6.02 8.28 19.88; Ru -3.43 7.50 19.88; Ru -6.66 10.84 19.90; Ru -4.12 10.14 19.96"}}, "polarised_downwards": {"outcome": "It stays polar, with 103% of the bulk's polarisation across its middle.", "between_the_outermost_cation_planes_A": 17.43, "barriers_at_the_bottom_and_top_eV": {"HSE06's edges on r²SCAN+rVV10's line-up": {"for_electrons": [2.09, 1.66], "for_holes": [2.16, 2.58]}, "r²SCAN+rVV10": {"for_electrons": [1.75, 1.33], "for_holes": [1.58, 2.0]}, "PBEsol": {"for_electrons": [1.47, 1.05], "for_holes": [1.37, 1.79]}, "LDA": {"for_electrons": [1.42, 1.01], "for_holes": [1.38, 1.78]}, "RPBE": {"for_electrons": [1.57, 1.16], "for_holes": [1.42, 1.82]}, "TASK": {"for_electrons": [2.15, 1.67], "for_holes": [1.82, 2.3]}, "PBEsol_on_a_finer_k-mesh": {"for_electrons": [1.45, 1.05], "for_holes": [1.39, 1.79]}}, "upward_field_in_the_film_MV_per_cm": {"r²SCAN+rVV10": -2.4, "PBEsol": -2.4, "LDA": -2.3, "RPBE": -2.3, "TASK": -2.8}, "r²SCAN+rVV10_in_the_middle": {"upward_polarisation_of_its_structure_at_no_field_uC_per_cm2": -109.2, "upward_displacement_field_uC_per_cm2": -110.4, "strain_across_the_film_percent": 0.5}, "r²SCAN+rVV10_cation_planes_from_the_bottom": {"height_A": [0.0, 2.52, 5.0, 7.49, 9.98, 12.48, 14.96, 17.43], "cations'_offset_above_their_layer's_anions_A": [-0.56, -0.51, -0.52, -0.52, -0.52, -0.52, -0.51, null], "that_offset_in_the_bulk_A": [-0.5, -0.5, -0.5, -0.5, -0.5, -0.5, -0.5, -0.5], "states_at_the_Fermi_level_per_eV_and_cation": [0.052, 0.014, 0.0013, 0.00035, 0.00011, 0.00059, 0.0054, 0.061], "cations'_mean_Bader_charge_e": [2.12, 2.22, 2.23, 2.23, 2.23, 2.23, 2.23, 2.03]}, "r²SCAN+rVV10_interfaces": {"bottom": {"outermost_cations_to_the_electrode's_first_plane_A": 2.53, "that_plane's_buckling_A": 0.22, "outermost_non-metals'_heights_beyond_those_cations_A": {"N": [-0.6, -0.6, -0.59, -0.59, -0.57, -0.57, -0.55, -0.55, -0.43]}, "contacts_from_the_film_to_the_electrode": [{"pair": "Al–Ru", "per_nm2": 15.7, "shortest_and_mean_A": [2.6, 2.86]}, {"pair": "Sc–Ru", "per_nm2": 14.5, "shortest_and_mean_A": [2.76, 3.23]}], "Bader_charge_of_the_electrode's_nearer_half_e_per_nm2": -4.3, "outermost_non-metals'_mean_Bader_charges_e": {"N": -2.2}, "search": "PET-MAD relaxed 192 structures, and DFT tried 2. In J/m² over the chosen one they had 0.00, 0.01 in r²SCAN+rVV10, roughly, and 0.00, 0.03 on PET-MAD."}, "top": {"outermost_cations_to_the_electrode's_first_plane_A": 2.32, "that_plane's_buckling_A": 0.41, "outermost_non-metals'_heights_beyond_those_cations_A": {"N": [0.03, 0.04, 0.11, 0.44, 0.65, 0.7]}, "contacts_from_the_film_to_the_electrode": [{"pair": "N–Ru", "per_nm2": 12.1, "shortest_and_mean_A": [2.17, 2.31]}, {"pair": "Al–Ru", "per_nm2": 16.9, "shortest_and_mean_A": [2.51, 2.69]}, {"pair": "Sc–Ru", "per_nm2": 14.5, "shortest_and_mean_A": [2.6, 3.04]}], "Bader_charge_of_the_electrode's_nearer_half_e_per_nm2": -2.92, "outermost_non-metals'_mean_Bader_charges_e": {"N": -1.92}, "search": "PET-MAD relaxed 192 structures, and DFT tried 4. In J/m² over the chosen one they had 0.00, 0.09, 0.13, 0.14 in r²SCAN+rVV10, roughly, and 0.00, 0.10, 0.11, 0.11 on PET-MAD."}}, "r²SCAN+rVV10_structure": {"formula": "Al48N69Sc24Ru78", "cell_A": [[0.0, 9.81, 0.0], [-8.455, 4.905, 0.0], [-3.385, -1.59, 32.81]], "only_these_atoms_are_printed": "those from 0.7 Å inside the outermost cations' planes to 3.7 Å outside", "atoms_x_y_z_A": "Ru -7.62 6.51 -2.60; Ru -1.10 9.54 -2.57; Ru -5.06 5.76 -2.57; Ru -6.97 13.68 -2.56; Ru -8.26 9.10 -2.56; Ru -1.76 2.33 -2.55; Ru -6.30 11.05 -2.55; Ru -5.69 8.40 -2.55; Ru -4.37 3.06 -2.54; Ru -3.75 10.29 -2.54; Ru -0.43 6.90 -2.46; Ru -3.09 7.67 -2.46; Ru -2.44 4.96 -2.38; Al -1.90 6.56 -0.05; Al -1.86 3.23 -0.04; Al -4.72 11.44 -0.02; Al -4.74 8.15 -0.02; Al -7.54 13.09 -0.01; Al -7.54 6.54 0.01; Sc -4.75 4.88 0.03; Sc -7.53 9.82 0.05; Sc -1.94 9.82 0.06; N -2.66 4.90 0.43; N -2.94 8.01 0.55; N -0.11 6.69 0.55; N -8.34 4.91 0.57; N -5.49 9.81 0.57; N -5.74 12.92 0.59; N -5.73 6.66 0.59; N -2.92 1.79 0.60; N -0.08 3.14 0.60; Al -8.41 8.11 17.30; Al -5.73 6.58 17.33; Sc -8.37 14.57 17.38; Sc -5.39 9.88 17.38; Sc -2.79 5.02 17.45; N -4.88 4.95 17.46; Al -2.83 1.77 17.47; N -7.39 9.70 17.47; Al -2.84 8.18 17.48; Al -5.64 13.05 17.51; N -1.98 9.84 17.54; Al -8.23 11.39 17.55; N -7.51 6.58 17.87; N -1.71 3.22 18.08; N -4.64 8.00 18.13; Ru -7.33 12.83 19.52; Ru -4.66 11.97 19.56; Ru -5.27 4.89 19.67; Ru -1.49 8.74 19.69; Ru -3.43 6.84 19.70; Ru -6.81 10.13 19.72; Ru -0.90 6.08 19.76; Ru -4.09 9.39 19.82; Ru -7.91 5.77 19.84; Ru -5.99 7.54 19.84; Ru -2.69 4.06 19.86; Ru -2.09 1.49 19.90; Ru -0.24 3.40 19.92"}}, "run_times": ["r²SCAN+rVV10 relaxation of the film's bulk crystal in VASP (12 atoms): 1,844 s on 32 vCPUs (AMD EPYC).", "r²SCAN+rVV10, PBEsol, LDA, RPBE, TASK band edges of the film's bulk crystal in VASP (12 atoms): 82 s on 32 vCPUs (Intel Xeon).", "HSE06 band edges of the film's bulk crystal in VASP (12 atoms): 927 s on 32 vCPUs (AMD EPYC).", "r²SCAN+rVV10 Berry phases and PBEsol optical permittivity of the film's bulk crystal in VASP (12 atoms): 672 s on 32 vCPUs (AMD EPYC).", "r²SCAN+rVV10 relaxation of an electrode's bulk crystal in VASP (2 atoms): 217 s on 16 vCPUs (AMD EPYC).", "r²SCAN+rVV10 relaxation and single points of a molecule in VASP (2 atoms): 178 s on 16 vCPUs (AMD EPYC).", "search for an interface's structure with the learned potential PET-MAD, 4 runs (147 to 150 atoms): 624 to 1,053 s each on 32 vCPUs (AMD EPYC, Intel Xeon).", "first relaxation of a capacitor with the learned potential PET-MAD, 14 runs (183 to 222 atoms): 15 to 34 s each on 8 vCPUs (AMD EPYC, Intel Xeon).", "r²SCAN+rVV10 relaxation of a capacitor in VASP, with steps from PET-MAD, 14 runs (183 to 222 atoms): 2,527 to 7,104 s each on 32 vCPUs (AMD EPYC, Intel Xeon).", "r²SCAN+rVV10 single point of a capacitor in VASP, with Bader charges by critic2, 3 runs (219 to 222 atoms): 1,642 to 2,113 s each on 32 vCPUs (AMD EPYC, Intel Xeon).", "PBEsol, LDA, RPBE single points of a capacitor in VASP, 3 runs (219 to 222 atoms): 1,647 to 3,277 s each on 32 vCPUs (AMD EPYC).", "PBEsol single point of a capacitor in VASP, 3 runs (219 to 222 atoms): 1,182 to 3,032 s each on 32 vCPUs (AMD EPYC, Intel Xeon).", "r²SCAN+rVV10 single point of a capacitor with spin in VASP, 3 runs (219 to 222 atoms): 3,766 to 6,767 s each on 32 vCPUs (AMD EPYC).", "TASK single point of a capacitor in VASP, 3 runs (219 to 222 atoms): 1,996 to 2,321 s each on 32 vCPUs (Intel Xeon).", "r²SCAN+rVV10 band edges and Berry phase of a crystal that repeats the film's middle in VASP, 3 runs (12 atoms): 110 to 143 s each on 32 vCPUs (AMD EPYC)."]}